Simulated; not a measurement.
{"formula": "Nd2W3O12", "space_group": "C2/c", "property": "refractive index and optical absorption", "method": {"name": "r²SCAN by independent particles, moved to HSE06's gap, without excitons, local fields, phonons or spin–orbit coupling", "program": "our DFT code"}, "notes": ["If p, d or f levels of W form a band edge, spin–orbit coupling mixes them, which can brighten a weak or forbidden transition, though not one that parity forbids. The 4f electrons of Nd are held in the core, so every transition from or to them is missing, and the real crystal can absorb light below these onsets.", "The onsets share the error of HSE06's gap. In our tests on 35 oxides of early transition metals to which it gave over 4 eV, HSE06's gap was always wider than the measured one, mostly an edge of absorption, by 1.0 eV on average.", "The remaining notes are on the crystal's structure and ground state.", "Nd is calculated as trivalent, with its 4f electrons held in the core, so their moment and levels are left out. Its PAW file is pslibrary's, regenerated with an added f projector that was set by agreement with VASP.", "The gap in r²SCAN is usually too narrow, but the 4f levels that are left out, above all Pr's and Tb's, can really lie inside a wide gap, and make the real one narrower still.", "The ground state's values with spin–orbit coupling are our DFT code's without it, plus the changes that VASP finds in r²SCAN, since our DFT code can't add it with our PAW files that hold 4f electrons in the core."], "caution": "Some of these results are doubtful; see the notes after them.", "values": {"refractive_index_at_long_wavelengths": 1.99, "electronic_permittivity": 3.97, "refractive_index_at_589_nm": 2.03, "refractive_index_at_589_nm_by_polarisation": {"along b": 2.0, "at 30° from a": 2.04, "at 10° from c": 2.06}, "birefringence_at_long_wavelengths": 0.057, "birefringence_at_589_nm": 0.062, "abbe_number": 35, "onset_of_direct_absorption_at_1_per_μm_eV": 5.53, "onset_above_band_gap_eV": 0.25, "onset_of_direct_absorption_at_10_per_μm_eV": 5.66, "direct_absorption_at_589_nm_per_μm": 0, "efficiency_of_an_ideal_solar_cell_0.5_μm_thick_by_direct_absorption_percent": 0.0}, "structure": {"cell": {"a": 7.797, "b": 11.645, "c": 11.599, "beta": 109.7}, "sites": [["Nd", "8f", 0.1795, 0.1265, 0.0943], ["W", "4e", 0, 0.8822, 0.25], ["W", "8f", 0.1555, 0.3556, 0.5489], ["O", "8f", 0.0122, 0.0406, 0.888], ["O", "8f", 0.0696, 0.2993, 0.9605], ["O", "8f", 0.1155, 0.2129, 0.4245], ["O", "8f", 0.1383, 0.4641, 0.4414], ["O", "8f", 0.1935, 0.2058, 0.7807], ["O", "8f", 0.2221, 0.4261, 0.6938]], "relaxed_in": "r²SCAN", "starting_structure": "a measured one from the Crystallography Open Database"}, "ground_state": {"method": "r²SCAN", "program": "our DFT code", "energy_above_hull_meV_per_atom": 0, "magnetic_order_without_4f_moments": "none"}, "notes_on_the_results": {"notes": ["Every transition is moved up by 1.08 eV, which makes the least direct gap 5.36 eV, as in HSE06. The band gap in HSE06 is 5.28 eV, and without phonons nothing is absorbed between the two.", "The transition across r²SCAN's least direct gap, at Γ, is forbidden or nearly so: its Kane energy 2|p|²/m is under 0.01 eV. The first transition at that point whose mean Kane energy is 1 eV or more lies 0.83 eV higher.", "The polarisations' onsets lie close together: their spread, from where one reaches 1 per μm to where all do, is 0.07 eV.", "Up to 12 eV, the mean ε₂, smoothed by 0.1 eV, has peaks of 5.3 at 7.2 eV and 5.5 at 10.4 eV.", "Spin–orbit coupling, which is left out, narrows the least direct gap by an estimated 0.05 eV, and may move the onsets by as much."], "on_the_method": {"known_error": "We have no test with 4f electrons held in the core, and in our tests on 54 other crystals with direct gaps over 1.2 eV, it missed the refractive index measured below the gap by 3% on average."}}, "run_times": {"this_property": ["Our DFT code, HSE06 single point with band energies (34 atoms, 12 k-points, bands at 4 k-points): 4.7 min on 16 vCPUs (AMD EPYC).", "Our DFT code, r²SCAN single point with independent-particle optics, 2 runs (34 atoms, 45 k-points): 27 s (1 k-point for the optics, 110 empty bands) and 5.1 min (155 empty bands, k·p interpolation between the k-points) on 16 vCPUs (AMD EPYC).", "Together these used 2.7 vCPU-hours."]}}